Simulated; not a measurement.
{"formula": "Co2TiSn", "space_group": "P6_3/mmc", "property": "electric field gradients and quadrupole couplings", "method": {"name": "r²SCAN", "program": "dft", "known_error": "In our tests on 74 crystals, none a known magnet or with a U, 83 quadrupole couplings lay typically 10% from the measured ones, but small ones can be far off, and in four salts with nearly degenerate d orbitals Fe's Mössbauer splittings were mostly 1.6 to 3 times too large."}, "notes": ["The gradients are for atoms at rest. Vzz is the tensor's principal value of largest size. A coupling is the size of eQVzz/h, for the isotope's tabulated quadrupole moment Q (Stone, IAEA, INDC(NDS)-0833, 2021).", "Spin–orbit coupling is left out, which can move the gradients at and beside Sn. In our tests it moved some heavy elements' by next to nothing, and Bi's in Bi₂Se₃ by over half.", "The gradients are those of the magnetic state, whose order, uneven filling of the orbitals or slight distortion can give a site a gradient or an asymmetry that the structure's symmetry forbids. Where it makes a site's atoms differ, the largest is given. An NQR line leaves out the hyperfine field of that order, which would split it.", "The remaining notes are on the crystal's structure and ground state.", "r²SCAN puts the magnetic metals Cr, Fe and Co too low in energy beside many of their compounds, so one that has been made can seem unstable, most of all where that element is among its competing phases.", "r²SCAN can give a metal moments that are too large, or that the real one lacks, and can choose the wrong order."], "caution": "Some of these results are doubtful; see the notes after them.", "values": {"sites": {"Co": {"Vzz_1e21_V_per_m2": 0.44, "asymmetry": 0.0, "Vzz_axis": "along c (towards a neighbouring Co)", "isotope": "59Co", "quadrupole_coupling_size_MHz": 4.49, "highest_NQR_line_MHz": 0.962}, "Ti": {"Vzz_1e21_V_per_m2": 7.44, "asymmetry": 0.0, "isotope": "49Ti", "quadrupole_coupling_size_MHz": 44.4, "highest_NQR_line_MHz": 9.52}, "Sn": {"Vzz_1e21_V_per_m2": -2.59, "asymmetry": 0.0}}}, "structure": {"cell": {"a": 4.224, "c": 7.495}, "sites": [["Co", "4f", "1/3", "2/3", 0.5991], ["Ti", "2a", 0, 0, 0], ["Sn", "2c", "1/3", "2/3", 0.25]], "relaxed_in": "r²SCAN", "starting_structure": "a calculated one from the Open Quantum Materials Database"}, "ground_state": {"method": "r²SCAN", "program": "dft", "energy_above_hull_meV_per_atom": 128, "magnetic_order": "ferromagnetic"}, "notes_on_the_results": {"notes": ["By Löwdin's projections, Co's d orbitals hold 7.93 electrons, and dxy + dx²−y² − (dxz + dyz)/2 − dz² is +0.08, with z along the axis of Vzz. These counts move charge from anions to cations, so they compare only between sites with like neighbours, and to about 0.03 electron. A positive imbalance makes Vzz more positive, but uneven p orbitals, which aren't counted, often outweigh it.", "At Ti and Sn, a coarser mesh of k-points may change the gradient by up to a quarter, or by 0.04 × 10²¹ V/m² where it is small.", "The remaining notes are on the crystal's structure and ground state.", "The crystal lies 128 meV per atom above another structure of this formula, a measured one (COD 1525529) in space group Fm-3m."]}, "run_times": {"this_property": ["r²SCAN single point with electric field gradients, 2 runs (8 atoms, spin-polarised): 29 s (2,025 k-points) and 53 s (3,971 k-points) on 16 vCPUs (Intel Xeon).", "r²SCAN single point (8 atoms, 1,008 k-points, spin-polarised): 40 s on 4 vCPUs (AMD EPYC).", "Together these used 25 vCPU-minutes."]}}